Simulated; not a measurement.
{"formula": "Er2Ge2O7", "space_group": "P4_12_12", "property": "point defect", "of": {"defect": "Al on Ge's site"}, "method": {"name": "r²SCAN supercell at one k-point, searched from several starting structures in PBEsol, relaxed in VASP, given its energies by single points in our DFT code, corrected for its size, and set against HSE06's band edges", "program": "VASP 6.6.1 for the supercells' structures, with our DFT code for their energies, our DFT code for the band edges and the permittivity, and pydefect 0.10.1 for the correction", "known_error": "Twenty-four acceptors' levels were 0.26 eV from measured ones on average, and mostly too deep; formation energies were 0.5 eV off for Schottky and Frenkel pairs, nearly all in halides, and a like calculation of neutral oxygen vacancies was 0.8 eV off. All those tests but the oxygen vacancies' had VASP's energies for the supercells, and not our DFT code's. The cells weren't relaxed again in our DFT code, which would usually change the energies only slightly. A capture's relaxation and emission peak are more sensitive to that."}, "notes": ["Charges from +1 to −1 were calculated, in a supercell of 88 atoms whose images lie 9.6 Å apart. There, at one mean-value k-point, away from Γ, VASP relaxed eleven defect structures with PBEsol, and then, with r²SCAN, the best at each charge that the defect held. A relaxation stops, often at its first step in the second functional, once it is predicted to gain under 4 meV more in the first or 8 meV in the second, and that gain is counted. One that runs out of steps may have up to 50 meV left. The size correction (after Kumagai and Oba) uses a static permittivity of 10.1 to 11.7 by axis.", "Aligned by the mean electrostatic potential, HSE06's valence-band top lies 0.79 eV below r²SCAN's, and its conduction-band bottom 0.34 eV above r²SCAN's, whose gap is 4.65 eV with the supercell's settings. The 4f electrons of Er are held in the core, so any band edge, level or trapping that they would bring is left out. Unless it is said below, a deep level stays put while those edges move, so its depth changes by that edge's shift.", "Each charge's spin was chosen at a k-point that splits degenerate levels, and in PBEsol unless another came close there, so a higher one may be the true one. Only the nearest neighbours are listed, so longer bonds may be left out. HSE06 often makes so wide a gap too narrow, by a few tenths of an eV or, in the widest, by over 2 eV, so levels may lie further from one edge or both than is given, and one just inside the true gap may be missed. The edges' error also passes into the formation energies of charged states, and of those with a shallow or localised carrier.", "The remaining notes are on the crystal's structure and ground state.", "A real form can lie above another if it is made at high pressure or temperature. DFT can also misrank two forms, as r²SCAN puts rutile above anatase, and hcp Co above bcc.", "Er is calculated as trivalent, with its 4f electrons held in the core, so their moment and levels are left out. Its PAW file is pslibrary's, regenerated with an added f projector that was set by agreement with VASP.", "The gap in r²SCAN is usually too narrow, but the 4f levels that are left out, above all Pr's and Tb's, can really lie inside a wide gap, and make the real one narrower still."], "caution": "Some of these results are doubtful; see the notes after them.", "structure": {"cell": {"a": 6.754, "c": 12.304}, "sites": [["Er", "8b", 0.1265, 0.3546, 0.1145], ["Ge", "8b", 0.1005, 0.151, 0.6315], ["O", "4a", 0.8041, 0.8041, 0], ["O", "8b", 0.0342, 0.0778, 0.872], ["O", "8b", 0.0645, 0.6623, 0.179], ["O", "8b", 0.1432, 0.3192, 0.2942]], "relaxed_in": "r²SCAN", "starting_structure": "a measured one from the Crystallography Open Database"}, "values": {"host_band_gap_eV": 5.77, "stable_charges": [0, -1], "further_charges_may_be_stable": true, "transition_levels": [{"charges": "0/-1", "above_valence_band_eV": 1.44, "below_conduction_band_eV": 4.33}], "formation_energy_with_fermi_level_at_valence_band_top_eV": {"0": 2.16, "-1": 3.59}, "formation_energy_with_fermi_level_in_mid_gap_eV": 0.71, "growth_for_these_energies": {"favours_the_defect": "most", "chemical_potentials_from_elements_at_0_K_eV": {"Al": -6.82, "Ge": -3.69}, "in_equilibrium_with": ["O₂ gas at 1000 K and 1 bar", "solid Er₂GeO₅ (structure by analogy)", "solid Er₃Al₅O₁₂ from the Materials Project"]}, "unpaired_electrons": {"0": 1, "-1": 0}, "capture_of_a_carrier": {"charge_before": 0, "captures": "electron", "zero_phonon_line_eV": 4.33, "relaxation_energy_eV": 1.32, "mean_phonon_energy_meV": 56, "huang_rhys_factor": 23.8, "classical_barrier_to_nonradiative_capture_eV": 1.72, "emission_peak_if_radiative_eV": 3.02, "emission_width_at_300_K_eV": 0.72}}, "ground_state": {"method": "r²SCAN", "program": "our DFT code", "energy_above_hull_meV_per_atom": 16, "magnetic_order_without_4f_moments": "none"}, "notes_on_the_results": {"notes": ["The formation energies and levels are from single points in our DFT code with r²SCAN, at the same k-point, on the structures that VASP relaxed: the perfect cell's and the defect's at charges of +1, 0 and −1. The elements' energies are our DFT code's too, as the chemical potentials are. The structures, the spins, the orbitals that decide which states count and the relaxation that follows a capture are VASP's. So are r²SCAN's own gap and band edges above, and the energy by which the perfect crystal traps a carrier, which therefore compares only roughly with the energies here. Our DFT code holds the 4f electrons of Er in the core too, with an f projector that was set by agreement with VASP.", "At a charge of −1, it has 4 O at 1.75 to 1.79 Å, where Ge had 4 O at 1.74 to 1.78 Å. At a charge of 0, with one unpaired electron and 83% of the atoms' spin on two O, it has 4 O at 1.72 to 1.78 Å, where Ge had 4 O at 1.74 to 1.78 Å. At a charge of +1, with two unpaired electrons and 63% of the atoms' spin on three O, it has 4 O at 1.74 to 1.78 Å, where Ge had 4 O at 1.74 to 1.78 Å.", "At a charge of 0 the defect can capture an electron from the conduction-band bottom, which frees 4.33 eV. The atoms then move, by 3.1 amu^½ Å in mass-weighted distance, and give 1.32 eV to phonons, so the emission peaks at 3.02 eV. Of that relaxation, 0.36 eV is the correction for the cell's size, mostly for the ions' polarisation beyond it. The motion and its forces are only those within the cell. By the forces that set off that motion, the phonons' mean energy is 56 meV, and so the Huang–Rhys factor is 24. That makes the band 0.64 eV wide at half its height in the cold, and 0.72 eV at 300 K. The two states' parabolas cross 1.7 eV up, which is the classical barrier to capture without light. Any error in HSE06's gap passes into these energies. Stiff modes rule the phonons' mean energy, so the Huang–Rhys factor is a lower bound. The electron is taken from its band's edge, though by this method it first traps itself in this crystal, by perhaps 0.24 eV, which would lower the zero-phonon line by as much. In our tests in GaN, this method's emission peaks were 0.15 to 0.9 eV too low.", "At a charge of +1, but for the move of the valence-band top to HSE06's, holes are bound hardly more deeply than in the perfect crystal, if at all, and may lie on the host. So that charge isn't counted. Whether a charge more positive than 0 is stable isn't known, since that turns on an energy that this method can't give.", "These numbers aren't settled, and are only for information. With the Fermi level at the valence-band top, the formation energy came out at 1.40 eV at a charge of +1. Counted from the valence-band top, the runs put the level (+1/0) at 0.76 eV.", "O₂ is taken as no richer than at 1000 K and 1 bar, and all else is at 0 K. With the Fermi level less than 2.18 eV below the conduction-band bottom its energy is below zero, so it would form until it had pushed the Fermi level back.", "The remaining notes are on the crystal's structure and ground state.", "The crystal lies 16 meV per atom above another structure of this formula, one built by analogy with a form of Ho₂Ge₂O₇, in space group Fd-3m."]}, "run_times": {"this_property": ["Our DFT code, r²SCAN single point (44 atoms, 16 k-points): 27 s on 4 vCPUs (Intel Xeon).", "Our DFT code, HSE06 single point (44 atoms, 8 k-points): 1.7 min on 16 vCPUs (Intel Xeon).", "Our DFT code, r²SCAN single point with band energies (44 atoms, 75 k-points, bands at 4 k-points): 20 s on 16 vCPUs (Intel Xeon).", "Our DFT code, r²SCAN DFPT Γ-point phonons, permittivity and Born charges with their ground state (44 atoms, 16 k-points, 72-point k-mesh for the field's response in a reduced basis): 38 min on 16 vCPUs (Intel Xeon).", "pydefect, finite-size charge corrections, 12 runs: 2 to 3 s each on 4 vCPUs (AMD EPYC), summing to 31 s.", "Our DFT code, r²SCAN single point, 4 runs (88 atoms, 1 k-point): from 6 s to 65 s (spin-polarised, charged cell) on 16 vCPUs (Intel Xeon), summing to 2.2 min.", "Its runs, timed or not, include those on the perfect crystal, and any on an element, but not those behind its hull of competing phases."]}}